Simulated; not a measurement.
{"formula": "TiCuP2", "space_group": "P4/nmm", "property": "plasma frequency and Fermi velocity", "method": {"name": "r²SCAN", "program": "The DFT code and BoltzTraP2 26.3.1", "known_error": "In our tests on 28 metals, its plasma frequencies missed the measured ones by 13% in the median and were mostly too high, most of all in the magnets Fe and FeSn, at 1.7 and 2.6 times the measured."}, "notes": ["BoltzTraP2 interpolated the bands from 192 irreducible k-points. The sums over the Fermi surface are at 300 K, without spin–orbit coupling. The plasma frequency is Drude's, unscreened. All electrons are taken to have one mean free path λ, which isn't calculated. Correlations that make electrons heavier are left out."], "structure": {"origin_choice": 2, "cell": {"a": 3.475, "c": 8.992}, "sites": [["Ti", "2c", 0.25, 0.25, 0.2915], ["Cu", "2a", 0.75, 0.25, 0], ["P", "2b", 0.75, 0.25, 0.5], ["P", "2c", 0.25, 0.25, 0.8168]], "relaxed_in": "r²SCAN", "starting_structure": "a calculated one from the Alexandria database"}, "values": {"plasma_frequency_eV": 4.18, "rms_fermi_velocity_1e5_m_per_s": 5.18, "resistivity_times_mean_free_path_1e-16_ohm_m2": 15.4, "lowest_plasma_frequency_eV": 2.81, "highest_plasma_frequency_eV": 4.71, "resistivity_times_mean_free_path_along_best_axis_1e-16_ohm_m2": 12.1, "resistivity_times_mean_free_path_along_worst_axis_1e-16_ohm_m2": 33.7}, "ground_state": {"method": "r²SCAN", "program": "dft", "energy_above_hull_meV_per_atom": 75, "magnetic_order": "none"}, "notes_on_the_results": {"notes": ["The plasma frequency is 4.71 eV in the ab plane and 2.81 along c, with a root mean square of 4.18. On their own k-mesh, these sums have 0.34 states per eV and atom at the Fermi level.", "The resistivity times λ is 12.1 × 10⁻¹⁶ Ω m² in the ab plane and 33.7 along c, with a harmonic mean of 15.4."]}, "run_times": {"this_property": ["r²SCAN single point with band energies, 2 runs (8 atoms, 384 k-points): 11 s (bands at 84 k-points) and 14 s (bands at 192 k-points) on 4 vCPUs (Intel Xeon).", "r²SCAN single point with band energies (8 atoms, 384 k-points, bands at 320 k-points): 8 s on 16 vCPUs (AMD EPYC).", "BoltzTraP2, band interpolation and Boltzmann transport, 2 runs (8 atoms): 4 s (3 bands, 84 irreducible k-points) and 6 s (4 bands, 192 irreducible k-points) on 4 vCPUs (AMD EPYC).", "Together these used 4.5 vCPU-minutes."]}}